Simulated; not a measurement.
{"formula": "C11H16O3", "space_group": "C222_1", "property": "effective masses", "method": {"name": "r²SCAN+rVV10 without spin–orbit coupling or phonons, as the bare bands' conductivity masses, averaged over each edge's carriers at 300 K", "program": "The DFT code and BoltzTraP2 26.3.1"}, "notes": ["A carrier's mass is the harmonic mean over directions.", "The distance to the next band is the least at one k-point, among the states within 0.1 eV of the edge.", "Coordinates of k are in the reciprocal axes of the conventional cell.", "The remaining notes are on the crystal's structure and ground state.", "In a crystal of molecules, the gap in r²SCAN+rVV10 was typically 35 to 45% narrower than by G₀W₀ in our tests."], "values": {"electron_mass_mₑ": 14, "electron_masses_by_direction_mₑ": {"along c": 12, "along a": 14, "along b": 18}, "electron_density_of_states_mass_mₑ": 13, "effective_density_of_conduction_states_at_300_K_per_cm3": 1.2e+21, "conduction_bottom_at": "near k = (0.09, 1, 0)", "distance_to_the_next_conduction_band_eV": 0.0, "hole_mass_mₑ": 8.0, "hole_masses_by_direction_mₑ": {"along b": 5.4, "along a": 8.8, "along c": 13}, "hole_density_of_states_mass_mₑ": 10, "effective_density_of_valence_states_at_300_K_per_cm3": 7.9e+20, "valence_top_at": "near k = (0.09, 1, 0)", "distance_to_the_next_valence_band_eV": 0.0}, "structure": {"cell": {"a": 7.553, "b": 9.828, "c": 12.216}, "sites": [["C", "4a", 0.1599, 0, 0], ["C", "8c", 0.1235, 0.0779, 0.5034], ["C", "8c", 0.1397, 0.1467, 0.3915], ["C", "8c", 0.2097, 0.4125, 0.8233], ["C", "8c", 0.2412, 0.436, 0.1947], ["C", "8c", 0.248, 0.3621, 0.0852], ["H", "8c", 0.0152, 0.1323, 0.3467], ["H", "8c", 0.0825, 0.397, 0.8646], ["H", "8c", 0.1169, 0.3657, 0.0472], ["H", "8c", 0.1369, 0.392, 0.2455], ["H", "8c", 0.135, 0.0792, 0.7397], ["H", "8c", 0.1563, 0.2559, 0.4046], ["H", "8c", 0.2017, 0.3587, 0.7452], ["H", "8c", 0.2185, 0.2455, 0.5944], ["O", "4a", 0.3196, 0, 0], ["O", "8c", 0.0599, 0.1004, 0.9584]], "relaxed_in": "r²SCAN+rVV10", "starting_structure": "a measured one from the Crystallography Open Database"}, "ground_state": {"method": "r²SCAN+rVV10", "program": "dft", "energy_above_hull_meV_per_atom": 104, "magnetic_order": "none"}, "notes_on_the_results": {"notes": ["The remaining notes are on the crystal's structure and ground state.", "Its volume ends 8% smaller than in the measured structure from which it began. The calculation leaves out thermal and zero-point expansion."], "on_the_method": {"known_error": "We have no test on crystals of molecules or on bands as narrow as its electrons' and holes', whose masses depend strongly on the functional, and whose real carriers often hop as small polarons."}}, "run_times": {"this_property": ["r²SCAN+rVV10 single point with band energies, 6 runs (60 atoms, 18 k-points): from 9 s (bands at 2 k-points) to 1.9 min (bands at 320 k-points) on 16 vCPUs (AMD EPYC), summing to 5.2 min.", "BoltzTraP2, band interpolation and Boltzmann transport (60 atoms, 9 bands, 296 irreducible k-points): 4 s on 4 vCPUs (AMD EPYC).", "Together these used 83 vCPU-minutes."]}}